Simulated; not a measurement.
{"material": "amorphous Zr₉₀La₁₀ oxynitride with 50% N", "family": "amorphous high-κ oxides", "design": {"base": "Zr", "second": "La", "second_percent": 10, "third": null, "third_percent": 0, "fourth": null, "fourth_percent": 0, "nitrogen": 50}, "nominal_atomic_percent": {"La": 3.91, "N": 30.47, "O": 30.47, "Zr": 35.16}, "method": "The learned potential PET-MAD-S 1.6 cooled 6 melts of about 98 atoms (starting temperature 3800 to 4400 K) at 84 to 96 K/ps, with its pressure corrected to DFT's, to 45% of their starting temperature, and then to 300 K in a few ps. r²SCAN+rVV10 then relaxed each glass's atoms and volume at 0 K. Springs kept the hot anions from pairing. So fast a quench leaves more disorder than a real glass has, and the composition may really crystallise or unmix. VASP then calculated the cells in r²SCAN+rVV10 at one k-point, without spin. A cell counts as relaxed if no force is over 0.15 eV/Å. A learned potential proposes how the ions follow a strain or a field, and directions in which it slides are pinned. That can leave one cell's modulus a fifth too high. The moduli are Voigt's averages, an upper bound. Neighbours are counted within 1.32 times the cation's usual distance to its three nearest anions, and their means are over the cations. The mean bond length averages each kind of bond's median. The formation energy is from the elements' crystals and molecules, whose runs had their own cutoff and k-meshes, with no correction. The electrons' responses are plain r²SCAN's. The spectrum is of independent electrons on a finer mesh, with the empty bands raised by HSE06's shift. Tauc's line is fitted where α is 30,000 to 200,000 per cm, and no gap is given where it ends well below the cells' lowest transitions. The index is at 633 nm, from ε∞ in a finite field, with that spectrum's dispersion.", "check_against_measurements": {"summary": "Against measurements on dense films and bulk glasses of oxides and oxynitrides, this method's mean error, and its root-mean-square error in a change, were: density 1% low and 5% (45 cases); Young's modulus 18% low and 21% (29 cases); index 1% high and 3% (34 cases); dielectric constant κ 3% low and 37% (76 cases); Tauc gap 13% low and 23% (31 cases, and 1 with no value). Over amorphous materials of all sorts, they were 1% high and 2% for 50 bond lengths, and 1% high and 13% for 53 coordination numbers. No formation energy or thermal conductivity was compared.", "properties": {"density": {"bar": "met", "least_change_taken_as_resolved": "12%"}, "Young's modulus": {"bar": "missed, with an error in a change of 21% (23% among films), against a bar of 11% and 64% for predicting no change", "least_change_taken_as_resolved": "26%"}, "refractive index": {"bar": "missed, with an error in a change of 4.1% among films, against a bar of 3.5% and 19% for predicting no change", "least_change_taken_as_resolved": "7%"}, "dielectric constant κ": {"bar": "missed, with an error in a change of 37% (45% among films), against a bar of 15% and 90% for predicting no change", "least_change_taken_as_resolved": "57%"}, "Tauc gap": {"bar": "missed, with an error in a change of 23%, against a bar of 9% and 39% for predicting no change", "least_change_taken_as_resolved": "26%"}, "mean bond length": {"bar": "missed, with an error in a change of 2.7% among films, against a bar of 2% and 22% for predicting no change", "least_change_taken_as_resolved": "4%"}, "mean coordination number": {"bar": "missed, with an error in a change of 13% (15% among films), against a bar of 10% and 69% for predicting no change", "least_change_taken_as_resolved": "17%"}}}, "known_limit": "In the comparison with measurements, five of nine films with much La or Zr had a calculated κ of 1.6 to 1.8 times the measured one, though two of LaLuO₃ had a third too little. So a rise in κ that comes from adding either may not be real.", "density_g_per_cm3": {"mean": 5.671, "standard_error": 0.036, "cells": 6}, "youngs_modulus_gpa": {"mean": 138.234, "standard_error": 7.289, "cells": 6}, "refractive_index": {"mean": 2.588, "standard_error": 0.013, "cells": 4}, "static_dielectric_constant": {"mean": 30.09, "standard_error": 1.277, "cells": 4}, "tauc_gap_ev": {"mean": 2.976, "standard_error": 0.065, "cells": 4}, "mean_coordination": {"mean": 5.917, "standard_error": 0.024, "cells": 6}, "mean_bond_length_angstrom": {"mean": 2.203, "standard_error": 0.004, "cells": 6}, "formation_energy_ev_per_atom": {"mean": -2.629, "standard_error": 0.014, "cells": 6}, "reuss_lower_bound_on_youngs_modulus_gpa": 111.12, "neighbours": {"La": {"N": {"number": 2.348, "median_distance_angstrom": 2.578}, "O": {"number": 4.435, "median_distance_angstrom": 2.498}}, "N": {"La": {"number": 0.302, "median_distance_angstrom": 2.578}, "Zr": {"number": 3.743, "median_distance_angstrom": 2.165}}, "O": {"La": {"number": 0.567, "median_distance_angstrom": 2.498}, "Zr": {"number": 2.972, "median_distance_angstrom": 2.157}}, "Zr": {"N": {"number": 3.237, "median_distance_angstrom": 2.165}, "O": {"number": 2.585, "median_distance_angstrom": 2.157}}}, "spectrum": {"note": "Near and below the gap it includes the defect states that so fast a quench leaves.", "photon_energy_ev": [2.0, 2.5, 3.0, 3.5, 4.0, 4.5, 5.0, 5.5, 6.0], "epsilon_2": [0.0, 0.0, 0.018, 0.779, 2.448, 4.096, 5.507, 6.344, 6.792]}, "notes_on_the_results": {"remarks": ["HSE06's highest filled and lowest empty levels at Γ, which may be a defect's, lie 3.28, 3.10, 3.07, 3.06 eV apart in the cells. It puts the six levels on each side of the gap 0.80 eV further apart, on average, than r²SCAN does.", "Tauc's line is fitted to the cells' mean r²SCAN spectrum of independent electrons, raised by that much, where α is 30,000 to 200,000 cm⁻¹. α first reaches 10,000 cm⁻¹ at 3.20 eV and 100,000 cm⁻¹ at 3.80 eV.", "The cells' own indices are 2.607, 2.604, 2.550, 2.589, and those cells' mean density is 5.661 g/cm³."]}, "run_times": ["melt and quench on the learned potential PET-MAD-S 1.6 (with VASP's single points, to correct its pressure), 6 runs (95 to 100 atoms): 5,279 to 9,713 s each on 4 vCPUs (AMD EPYC).", "r²SCAN+rVV10 relaxation in VASP, 6 runs (95 to 100 atoms): 577 to 1,634 s each on 16 vCPUs (AMD EPYC, Intel Xeon).", "r²SCAN response to a field in VASP, 4 runs (97 to 100 atoms): 2,014 to 3,707 s each on 16 vCPUs (AMD EPYC, Intel Xeon).", "r²SCAN+rVV10 force constants in VASP, 4 runs (97 to 100 atoms): 648 to 979 s each on 16 vCPUs (AMD EPYC, Intel Xeon).", "r²SCAN+rVV10 elastic constants in VASP, 6 runs (95 to 100 atoms): 903 to 1,453 s each on 16 vCPUs (AMD EPYC, Intel Xeon).", "HSE06 levels in VASP, 4 runs (97 to 100 atoms): 395 to 538 s each on 16 vCPUs (AMD EPYC, Intel Xeon).", "r²SCAN optical spectrum in VASP, 4 runs (97 to 100 atoms): 706 to 1,297 s each on 16 vCPUs (AMD EPYC, Intel Xeon)."]}